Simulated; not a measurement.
{"formula": "Ca2Pd3ZnAl4", "space_group": "P-4m2", "property": "plasma frequency and Fermi velocity", "method": {"name": "r²SCAN", "program": "The DFT code and BoltzTraP2 26.3.1", "known_error": "In our tests on 28 metals, its plasma frequencies missed the measured ones by 13% in the median and were mostly too high, most of all in the magnets Fe and FeSn, at 1.7 and 2.6 times the measured."}, "notes": ["BoltzTraP2 interpolated the bands from 680 irreducible k-points. The sums over the Fermi surface are at 300 K, without spin–orbit coupling. The plasma frequency is Drude's, unscreened. All electrons are taken to have one mean free path λ, which isn't calculated. Correlations that make electrons heavier are left out."], "values": {"plasma_frequency_eV": 5.35, "rms_fermi_velocity_1e5_m_per_s": 6.57, "resistivity_times_mean_free_path_1e-16_ohm_m2": 11.9, "lowest_plasma_frequency_eV": 4.36, "highest_plasma_frequency_eV": 5.78, "resistivity_times_mean_free_path_along_best_axis_1e-16_ohm_m2": 9.96, "resistivity_times_mean_free_path_along_worst_axis_1e-16_ohm_m2": 19.1}, "structure": {"cell": {"a": 4.3, "c": 10.28}, "sites": [["Ca", "2g", 0, 0.5, 0.2454], ["Pd", "1a", 0, 0, 0], ["Pd", "2g", 0, 0.5, 0.6297], ["Zn", "1b", 0.5, 0.5, 0], ["Al", "1c", 0.5, 0.5, 0.5], ["Al", "1d", 0, 0, 0.5], ["Al", "2g", 0, 0.5, 0.8712]], "relaxed_in": "r²SCAN", "starting_structure": "a calculated one from the Alexandria database"}, "ground_state": {"method": "r²SCAN", "program": "dft", "energy_above_hull_meV_per_atom": 75, "magnetic_order": "none"}, "notes_on_the_results": {"notes": ["The plasma frequency is 5.78 eV in the ab plane and 4.36 along c, with a root mean square of 5.35. On their own k-mesh, these sums have 0.48 states per eV and atom at the Fermi level.", "The resistivity times λ is 9.96 × 10⁻¹⁶ Ω m² in the ab plane and 19.1 along c, with a harmonic mean of 11.9."]}, "run_times": {"this_property": ["r²SCAN single point with band energies (10 atoms, 256 k-points, bands at 50 k-points): 24 s on 4 vCPUs (AMD EPYC).", "r²SCAN single point with band energies, 6 runs (10 atoms, 256 k-points): from 15 s (bands at 126 k-points) to 26 s (bands at 680 k-points) on 16 vCPUs (AMD EPYC), summing to 1.9 min.", "BoltzTraP2, band interpolation and Boltzmann transport, 4 runs (10 atoms, 8 bands): from 7 s (276 irreducible k-points) to 12 s (126 irreducible k-points) on 4 vCPUs, summing to 40 s.", "Together these used 34 vCPU-minutes."]}}